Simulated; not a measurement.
{"formula": "Cs2EuAt4", "space_group": "I4/mmm", "property": "Mössbauer parameters", "of": {"nucleus": "151Eu"}, "method": {"name": "r²SCAN+rVV10", "program": "dft", "known_error": "In our tests its isomer shifts missed 26 measured ones by 1.3 mm/s on average, of a range of 14."}, "notes": ["The parameters are for atoms at rest. Velocities are for the γ ray of 21.54 keV. The coupling is eQVzz, for the ground level's tabulated quadrupole moment Q of +903 mb (Stone, IAEA, INDC(NDS)-0833, 2021).", "The isomer shift is against EuF₃, from the density at the nucleus by a straight line that is fitted to the measured shifts of 26 sites. It spreads the shifts of Eu(II) about half as widely again as they are measured. For Eu(III) it has held only in oxides and a fluoride. Beside Cl and Br, r²SCAN left that ion partly divalent, and its shift 4 mm/s too low. We haven't compared this nucleus's calculated couplings with measured ones.", "Spin–orbit coupling is left out, which can move the gradients at and beside Eu and At. In our tests it moved some heavy elements' by next to nothing, and Bi's in Bi₂Se₃ by over half.", "The gradients are those of the magnetic state, whose order, uneven filling of the orbitals or slight distortion can give a site a gradient or an asymmetry that the structure's symmetry forbids.", "The remaining notes are on the crystal's structure and ground state.", "Nearly all the compounds of At from which the hull is built are copies of like elements' compounds, so a missing competing phase is likelier than usual.", "r²SCAN puts Eu's filled 4f levels too high, which narrows the gap of a compound of divalent Eu or closes it, and its volume can be 5% too small. Spin–orbit coupling, left out unless a result names it, is strong in At. In our r²SCAN tests it raised four astatides' formation energies by 0.2 eV per At atom, lowered KAtF₄'s by as much, and narrowed the astatides' gaps by up to 0.9 eV.", "The ground state's band edges weren't searched for again with spin–orbit coupling, so its gap with that may be too wide. The ground state's two gaps alone don't show whether spin–orbit coupling has inverted the bands.", "The gap in r²SCAN+rVV10 is typically 20 to 30% too narrow, by our tests.", "With spin–orbit coupling a gap in r²SCAN+rVV10 is usually too narrow, unless the bands are inverted, so it needn't be nearer the real one than the gap without.", "r²SCAN+rVV10 can choose the wrong magnetic order, or give one to a crystal that really has none."], "values": {"sites": {"Eu": {"isomer_shift_mm_per_s": -12.9, "quadrupole_coupling_mm_per_s": -3.31, "Vzz_1e21_V_per_m2": -2.64, "asymmetry": 0, "Vzz_axis": "along c (towards a neighbouring At)"}}}, "structure": {"cell": {"a": 6.396, "c": 19.557}, "sites": [["Cs", "4e", 0, 0, 0.3635], ["Eu", "2a", 0, 0, 0], ["At", "4c", 0, 0.5, 0], ["At", "4e", 0, 0, 0.1681]], "relaxed_in": "r²SCAN+rVV10", "starting_structure": "a guess, made by putting other elements into another crystal's structure, with its cell estimated from like compounds, by learned potentials and a fit to DFT's volumes"}, "ground_state": {"method": "r²SCAN+rVV10", "program": "dft", "energy_above_hull_meV_per_atom": 55, "magnetic_order": "antiferromagnetic"}, "notes_on_the_results": {"notes": ["No hyperfine field is given, since in our tests at Eu and Gd its contact part was 3 to 8 times the whole measured field."]}, "run_times": {"this_property": ["r²SCAN+rVV10 single point with electric field gradients (14 atoms, 64 k-points, spin-polarised): 70 s on 16 vCPUs (Intel Xeon)."]}}